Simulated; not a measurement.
{"formula": "RbIBrF", "space_group": "R3m", "property": "effective masses", "method": {"name": "r²SCAN+rVV10 without spin–orbit coupling or phonons, as the bare bands' conductivity masses, averaged over each edge's carriers at 300 K", "program": "The DFT code and BoltzTraP2 26.3.1", "known_error": "We have no test on bands as narrow as its holes', whose masses depend strongly on the functional, and whose real carriers often hop as small polarons, while in our tests the electrons' masses of 12 semiconductors were 8% off HSE06's."}, "notes": ["A carrier's mass is the harmonic mean over directions.", "The distance to the next band is the least at one k-point, among the states within 0.1 eV of the edge.", "Spin–orbit coupling on its heavy atoms can change the masses markedly.", "Spin–orbit coupling splits a degenerate valence top, and can make the holes' density-of-states mass lighter.", "Coordinates of k are in the reciprocal axes of the conventional cell.", "The remaining notes are on the crystal's structure and ground state.", "The gap of a halide in r²SCAN+rVV10 is typically 25 to 35% too narrow, by our tests.", "With spin–orbit coupling a gap in r²SCAN+rVV10 is usually too narrow, so it needn't be nearer the real one than the gap without."], "structure": {"cell": {"a": 4.701, "c": 22.472}, "sites": [["Rb", "3a", 0, 0, 0], ["I", "3a", 0, 0, 0.4552], ["Br", "3a", 0, 0, 0.5719], ["F", "3a", 0, 0, 0.357]], "relaxed_in": "r²SCAN+rVV10", "starting_structure": "a calculated one from the Open Quantum Materials Database"}, "values": {"electron_mass_mₑ": 0.7, "electron_masses_by_direction_mₑ": {"in the ab plane": 1.3, "along c": 0.37}, "electron_density_of_states_mass_mₑ": 0.8, "effective_density_of_conduction_states_at_300_K_per_cm3": 1.8e+19, "conduction_bottom_at": "zone-boundary point k = (0, 0, 1.5)", "distance_to_the_next_conduction_band_eV": 3.11, "hole_mass_mₑ": 3.4, "hole_masses_by_direction_mₑ": {"in the ab plane": 2.6, "along c": 7.7}, "hole_density_of_states_mass_mₑ": 5.5, "effective_density_of_valence_states_at_300_K_per_cm3": 3.3e+20, "valence_top_at": "Γ", "distance_to_the_next_valence_band_eV": 0.0}, "ground_state": {"method": "r²SCAN+rVV10", "program": "dft", "energy_above_hull_meV_per_atom": 79, "magnetic_order": "none"}, "notes_on_the_results": {"notes": ["Two bands meet at the valence top, to within 5 meV."]}, "run_times": {"this_property": ["r²SCAN+rVV10 single point with band energies, 3 runs (4 atoms, 64 k-points): from 7 s (bands at 48 k-points) to 29 s (bands at 211 k-points) on 4 vCPUs (Intel Xeon), summing to 61 s.", "r²SCAN+rVV10 single point with band energies, 2 runs (4 atoms, 64 k-points, bands at 320 k-points): 9 to 14 s each on 16 vCPUs.", "BoltzTraP2, band interpolation and Boltzmann transport (4 atoms, 3 bands, 388 irreducible k-points): 5 s on 4 vCPUs (AMD EPYC).", "Together these used 11 vCPU-minutes."]}}